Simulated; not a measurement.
{"formula": "MgSnP2", "space_group": "I-42d", "property": "surface energy and band edges", "of": {"face": "(0 0 1)", "terminations": ["MgSn, with 2 P at 1.44 Å beneath it as cut", "2 P, with MgSn at 1.44 Å beneath it as cut"]}, "method": {"name": "r²SCAN on a slab", "program": "dft"}, "notes": ["The cut breaks 5.7 Mg–P (2.55 Å) and 5.7 Sn–P (2.52 Å) bonds per nm², for the two new faces together.", "The slab's two sides differ, so its energy and stress are their means, and any pair of numbers is in the order of the terminations.", "The slab is bare and stoichiometric. A learned potential (PET-OMat) chose its cut.", "The values leave out spin–orbit coupling.", "The remaining notes are on the crystal's structure and ground state.", "The gap in r²SCAN is typically 20 to 30% too narrow, by our tests."], "caution": "Some of these results are doubtful; see the notes after them.", "structure": {"cell": {"a": 5.901, "c": 11.496}, "sites": [["Mg", "4a", 0, 0, 0], ["Sn", "4b", 0, 0, 0.5], ["P", "8d", 0.2537, 0.25, 0.125]], "relaxed_in": "r²SCAN", "starting_structure": "a calculated one from the Materials Project", "slab": {"atoms": 32, "thickness_A": 23.0, "surface_cell": {"a": 5.9, "b": 5.9, "gamma": 90.0}}}, "values": {"mean_surface_energy_J_per_m2": null, "ionisation_energy_eV": null, "electron_affinity_eV": null}, "ground_state": {"method": "r²SCAN", "program": "dft", "energy_above_hull_meV_per_atom": 0, "magnetic_order": "none"}, "notes_on_the_results": {"notes": ["As cut, the slab has an electric field inside, from a polar cut or from charge that passes between its sides, and it wasn't relaxed. Another termination of this face needn't have one. Such a field tilts a slab's levels, and makes its energy depend on its thickness. So its figures are unreliable, and none is given as a value."], "on_the_method": {"known_error": "None applies, since it gives no value."}}, "run_times": {"this_property": ["The learned potential PET-OMat, first guess at the structure, which DFT may not use (8 atoms): 10 s on 4 vCPUs (AMD EPYC).", "The learned potential PET-OMat, screening and relaxations of candidate slabs, 3 runs (at most 128 atoms): from 59 s (1 face) to 4.2 min (13 faces) on 16 vCPUs (AMD EPYC), summing to 6.3 min.", "r²SCAN relaxation in a fixed cell, 8 runs (cell with vacuum): from 18 s (24 atoms, 9 k-points, 7 steps) to 2.2 min (48 atoms, 6 k-points, 12 steps) on 16 vCPUs (AMD EPYC), summing to 7.4 min.", "r²SCAN single point, 10 runs: from 12 s (8 atoms, 54 k-points) to 3.3 min (8 atoms, 1,040 k-points) on 4 vCPUs (Intel Xeon), summing to 11 min.", "r²SCAN single point, 17 runs: from 12 s (16 atoms, 90 k-points) to 3.1 min (64 atoms, 40 k-points, cell with vacuum) on 16 vCPUs (AMD EPYC), summing to 14 min.", "r²SCAN single point with band energies, 4 runs (cell with vacuum): from 39 s (40 atoms, 9 k-points, bands at 20 k-points) to 1.9 min (64 atoms, 8 k-points, bands at 18 k-points) on 16 vCPUs (AMD EPYC), summing to 5.7 min.", "r²SCAN single point with band energies, 2 runs (8 atoms, bands at 1 k-point): 8 s (32 k-points) and 10 s (75 k-points) on 4 vCPUs (Intel Xeon).", "HSE06 single point with band energies (8 atoms, 75 k-points, bands at 3 k-points): 14 s on 16 vCPUs (AMD EPYC).", "HSE06 single point, 4 runs (cell with vacuum): from 1.9 min (24 atoms, 4 k-points) to 22 min (48 atoms, 6 k-points) on 16 vCPUs (AMD EPYC), summing to 51 min.", "Together these used 23 vCPU-hours.", "These runs were for 6 cuts of its faces together."]}}